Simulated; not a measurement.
{"formula": "BaSrNiGe", "space_group": "R3m", "property": "Bader charges", "method": {"name": "r²SCAN+rVV10, with Bader's analysis of the density", "program": "our DFT code", "known_error": "In our tests on over 100 crystals, our DFT code's and VASP's mean charges of an element differed by 0.01 e in the median, and by about 0.3 e at most, in perchlorates, where our DFT code's match a calculation with all the electrons."}, "notes": ["A Bader charge is not an oxidation state: in a salt it's usually smaller, and in an alloy it also counts how the atoms share the space.", "Our own script averages the atoms' charges, and gives any maximum of the density on a bond between two like atoms of a non-metal or metalloid to those atoms.", "Electrons between the atoms, as in an electride, count as an atom's unless the density has a maximum there."], "values": {"mean_charges_e": {"Ba": 0.9, "Sr": 0.89, "Ni": -0.66, "Ge": -1.13}, "mean_basin_volumes_Å3": {"Ba": 40.7, "Sr": 39.6, "Ni": 21.5, "Ge": 30.5}}, "structure": {"cell": {"a": 4.247, "c": 25.403}, "sites": [["Ba", "3a", 0, 0, 0], ["Sr", "3a", 0, 0, 0.164], ["Ni", "3a", 0, 0, 0.7511], ["Ge", "3a", 0, 0, 0.419]], "relaxed_in": "r²SCAN+rVV10", "starting_structure": "a calculated one from the Alexandria database"}, "ground_state": {"method": "r²SCAN+rVV10", "program": "our DFT code", "energy_above_hull_meV_per_atom": 116, "magnetic_order": "none"}, "run_times": {"this_property": ["Our DFT code, r²SCAN+rVV10 single point with Bader charges (4 atoms, 2,048 k-points): 49 s on 4 vCPUs (AMD EPYC)."]}}